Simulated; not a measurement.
{"formula": "Y3Rh8Sn", "space_group": "R3m", "property": "electric field gradients and quadrupole couplings", "method": {"name": "r²SCAN", "program": "dft", "known_error": "In our tests on 74 crystals, 83 quadrupole couplings of various elements lay typically 10% from the measured ones, and within 25% four times in five, though small ones can be far off."}, "notes": ["The gradients are for atoms at rest. Vzz is the tensor's principal value of largest size. A site's number counts its element's sites in the structure's order.", "Spin–orbit coupling is left out, which can move the gradients at and beside Sn. In our tests it moved some heavy elements' by next to nothing, and Bi's in Bi₂Se₃ by over half."], "caution": "Some of these results are doubtful; see the notes after them.", "values": {"sites": {"Y1": {"Vzz_1e21_V_per_m2": 0.72, "asymmetry": 0.0}, "Y2": {"Vzz_1e21_V_per_m2": -0.29, "asymmetry": 0.0}, "Y3": {"Vzz_1e21_V_per_m2": 0.26, "asymmetry": 0.0}, "Rh1": {"Vzz_1e21_V_per_m2": -1.59, "asymmetry": 0.0, "Vzz_axis": "along c"}, "Rh2": {"Vzz_1e21_V_per_m2": -4.9, "asymmetry": 0.0, "Vzz_axis": "along c"}, "Rh3": {"Vzz_1e21_V_per_m2": -3.48, "asymmetry": 0.55, "Vzz_axis": "at 39° to its shortest bond (to Rh)"}, "Rh4": {"Vzz_1e21_V_per_m2": -4.16, "asymmetry": 0.4, "Vzz_axis": "at 36° to its shortest bond (to Rh)"}, "Sn": {"Vzz_1e21_V_per_m2": -0.7, "asymmetry": 0.0}}}, "structure": {"cell": {"a": 5.274, "c": 25.908}, "sites": [["Y", "3a", 0, 0, 0], ["Y", "3a", 0, 0, 0.1278], ["Y", "3a", 0, 0, 0.5083], ["Rh", "3a", 0, 0, 0.3153], ["Rh", "3a", 0, 0, 0.8157], ["Rh", "9b", 0.1676, 0.8324, 0.3989], ["Rh", "9b", 0.167, 0.833, 0.8995], ["Sn", "3a", 0, 0, 0.6308]], "relaxed_in": "r²SCAN", "starting_structure": "a calculated one from the Alexandria database"}, "ground_state": {"method": "r²SCAN", "program": "dft", "energy_above_hull_meV_per_atom": 45, "magnetic_order": "none"}, "notes_on_the_results": {"notes": ["At Rh3, a coarser mesh of k-points changes the gradient by 5%.", "By Löwdin's projections, Rh2's d orbitals hold 8.31 electrons, and dxy + dx²−y² − (dxz + dyz)/2 − dz² is +0.21, with z along the axis of Vzz; Rh3's d orbitals hold 8.32 electrons, and dxy + dx²−y² − (dxz + dyz)/2 − dz² is +0.21, with z along the axis of Vzz; Rh4's d orbitals hold 8.31 electrons, and dxy + dx²−y² − (dxz + dyz)/2 − dz² is +0.20, with z along the axis of Vzz. These counts move charge from anions to cations, so they compare only between sites with like neighbours, and to about 0.03 electron. A positive imbalance makes Vzz more positive, but uneven p orbitals, which aren't counted, often outweigh it.", "At Y1, Y2, Y3 and Sn, a coarser mesh of k-points may change the gradient by up to a quarter, or by 0.04 × 10²¹ V/m² where it is small."]}, "run_times": {"this_property": ["r²SCAN single point with electric field gradients (12 atoms, 864 k-points): 23 s on 16 vCPUs (AMD EPYC).", "r²SCAN single point with electric field gradients (12 atoms, 500 k-points): 55 s on 4 vCPUs (Intel Xeon).", "r²SCAN single point (12 atoms, 500 k-points): 88 s on 4 vCPUs (Intel Xeon).", "Together these used 16 vCPU-minutes."]}}